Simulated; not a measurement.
{"formula": "C12H8N2NaO8P", "space_group": "P-1", "property": "effective masses", "method": {"name": "r²SCAN+rVV10 without spin–orbit coupling or phonons, as the bare bands' conductivity masses, averaged over each edge's carriers at 300 K", "program": "The DFT code and BoltzTraP2 26.3.1"}, "notes": ["A carrier's mass is the harmonic mean over directions.", "The distance to the next band is the least at one k-point, among the states within 0.1 eV of the edge.", "A density-of-states mass gives the effective density of states at 300 K, and can lie under the conductivity mass where a band isn't parabolic.", "Values are capped at 50 mₑ. A heavier mass is only rough, and the interpolation's noise can make it far too light.", "Coordinates of k are in the reciprocal axes of the conventional cell.", "The remaining notes are on the crystal's structure and ground state.", "The gap in r²SCAN+rVV10 is typically 20 to 30% too narrow, by our tests."], "caution": "Some of these results are doubtful; see the notes after them.", "structure": {"cell": {"a": 6.927, "b": 9.753, "c": 11.095, "alpha": 103.9, "beta": 106.55, "gamma": 106.21}, "sites": [["Na", "2i", 0.2433, 0.0916, 0.1086], ["C", "2i", 0.0061, 0.4217, 0.8445], ["C", "2i", 0.0171, 0.4305, 0.2994], ["C", "2i", 0.06, 0.5621, 0.8291], ["C", "2i", 0.1235, 0.7091, 0.267], ["C", "2i", 0.1454, 0.5633, 0.411], ["C", "2i", 0.1991, 0.7037, 0.3955], ["C", "2i", 0.252, 0.1558, 0.6024], ["C", "2i", 0.2847, 0.1022, 0.7099], ["C", "2i", 0.3407, 0.3093, 0.6249], ["C", "2i", 0.4098, 0.2028, 0.8414], ["C", "2i", 0.4626, 0.4089, 0.7563], ["C", "2i", 0.4977, 0.3564, 0.8636], ["P", "2i", 0.192, 0.8675, 0.7911], ["O", "2i", 0.0232, 0.7024, 0.6768], ["O", "2i", 0.0845, 0.9282, 0.8774], ["O", "2i", 0.1434, 0.8483, 0.1282], ["O", "2i", 0.1908, 0.9499, 0.6785], ["O", "2i", 0.2917, 0.9707, 0.3422], ["O", "2i", 0.3278, 0.3457, 0.1001], ["O", "2i", 0.4067, 0.8601, 0.851], ["O", "2i", 0.4626, 0.3833, 0.312], ["N", "2i", 0.1894, 0.8518, 0.2452], ["N", "2i", 0.4379, 0.4308, 0.2177], ["H", "2i", 0.062, 0.4107, 0.9419], ["H", "2i", 0.1567, 0.6651, 0.9155], ["H", "2i", 0.1606, 0.0756, 0.5015], ["H", "2i", 0.2063, 0.5546, 0.509], ["H", "2i", 0.3013, 0.807, 0.4806], ["H", "2i", 0.3187, 0.3511, 0.542], ["H", "2i", 0.4059, 0.5639, 0.0358], ["H", "2i", 0.4415, 0.1622, 0.925]], "relaxed_in": "r²SCAN+rVV10", "starting_structure": "a measured one from the Crystallography Open Database"}, "values": {"electron_mass_mₑ": 11, "electron_masses_by_direction_mₑ": {"at 16° from b": 6.6, "at 20° from [10−1]": 13, "at 17° from the normal to the bc plane": 22}, "electron_mass_within_layers_mₑ": 9.6, "electron_density_of_states_mass_mₑ": 8.9, "effective_density_of_conduction_states_at_300_K_per_cm3": 6.6e+20, "conduction_bottom_at": "near k = (0.22, −0.64, 0.26)", "distance_to_the_next_conduction_band_eV": 0.0, "hole_mass_mₑ": 32, "hole_masses_by_direction_mₑ": {"at 4° from [110]": 15, "at 19° from [1−1−1]": "over 50", "at 17° from the normal to the ab plane": "over 50"}, "hole_mass_within_layers_mₑ": 23, "hole_density_of_states_mass_mₑ": 19, "effective_density_of_valence_states_at_300_K_per_cm3": 2e+21, "valence_top_at": "zone-boundary point k = (−0.5, 0.5, 0.5)", "distance_to_the_next_valence_band_eV": 0.0}, "ground_state": {"method": "r²SCAN+rVV10", "program": "dft", "energy_above_hull_meV_per_atom": 414, "magnetic_order": "none"}, "notes_on_the_results": {"notes": ["Holes, whose edge lies at the zone-boundary point k = (−0.5, 0.5, 0.5): 14.7 mₑ at 4° from [110], 53 at 19° from [1−1−1] and 150 at 17° from the normal to the ab plane, with a harmonic mean of 32.1. Within the layers the mass runs from 14.8 mₑ along [110] to 56 at 21° from [1−10], with a harmonic mean of 23.4, or 22.8 with the heavier counted as 50. Their density-of-states mass, with all bands and valleys, is 18.7 mₑ. At the edge's own wavevector, the next band lies 0.03 eV lower. Among the states within 0.1 eV of the edge, that vertical distance falls to zero.", "HSE06 puts the valence top at zone-boundary point k = (0.5, 0, 0), so the holes' masses may differ from these."], "on_the_method": {"known_error": "We have no test on bands as narrow as its electrons' and holes', whose masses depend strongly on the functional, and whose real carriers often hop as small polarons."}}, "run_times": {"this_property": ["r²SCAN+rVV10 single point with band energies, 6 runs (64 atoms, 18 k-points): from 10 s (bands at 7 k-points) to 72 s (bands at 320 k-points) on 16 vCPUs (AMD EPYC), summing to 3.9 min.", "BoltzTraP2, band interpolation and Boltzmann transport (64 atoms, 10 bands, 270 irreducible k-points): 7 s on 4 vCPUs (Intel Xeon).", "Together these used 62 vCPU-minutes."]}}